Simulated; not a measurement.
{"formula": "Fe2NiPd", "space_group": "P4/mmm", "property": "magnetic moments under pressure", "method": {"name": "r²SCAN, from cells of slightly less and more volume with the shape and atoms relaxed, at 0 K", "program": "dft", "known_error": "In our tests of r²SCAN on three strongly magnetic metals, the net moment's fall with pressure was within 12% of the measured one in two of them, but three times too small in YFe₂, and in 29 crystals whose d ln m/d ln V was 1 or more, another meta-GGA found no magnetic order in half, and typically differed by a factor of two in the rest."}, "notes": ["The remaining notes are on the crystal's structure and ground state.", "r²SCAN puts the magnetic metals Cr, Fe and Co too low in energy beside many of their compounds, so one that has been made can seem unstable, most of all where that element is among its competing phases.", "r²SCAN can give a metal moments that are too large, or that the real one lacks, and can choose the wrong order."], "structure": {"cell": {"a": 3.669, "c": 3.703}, "sites": [["Fe", "2e", 0, 0.5, 0.5], ["Ni", "1a", 0, 0, 0], ["Pd", "1c", 0.5, 0.5, 0]], "relaxed_in": "r²SCAN", "starting_structure": "a calculated one from the Alexandria database"}, "values": {"log_moment_slope_with_log_volume": 0.46, "hydrostatic_bulk_modulus_GPa": 183}, "ground_state": {"method": "r²SCAN", "program": "dft", "energy_above_hull_meV_per_atom": 29, "magnetic_order": "ferromagnetic"}, "notes_on_the_results": {"notes": ["With 2% less and more volume (steps of 0.02 in ln V), and the shape and atoms relaxed, in the same magnetic order, the pressure changes by +3.84 and −3.48 GPa, which is a bulk modulus of 183 GPa. Each 1% of volume changes a by 0.36% and c by 0.28%.", "The integral of the spin density's size, which is 1.99 μB per atom, changes by −0.92% when squeezed and by +0.93% when stretched, so d ln m/d ln V is 0.46. The net moment changes by −0.058 and +0.060 μB per formula unit."]}, "run_times": {"this_property": ["r²SCAN relaxation in a fixed cell, 5 runs (4 atoms, 4,056 k-points, spin-polarised, 1 step): 8 to 22 s each on 16 vCPUs, summing to 67 s."]}}